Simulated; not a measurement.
{"formula": "Hf3NbFe2", "space_group": "P4/mmm", "property": "magnetic ordering temperature, exchange couplings and magnons", "method": {"name": "r²SCAN linear response, with a classical Monte Carlo", "program": "The DFT code and UppASD 6.0.2"}, "notes": ["The spins are turned slightly, with all the electrons free to relax, and the energy is mapped on E = −Σ J e·e over pairs of unit vectors, so a positive J favours parallel spins.", "The Curie–Weiss temperature is much rougher than an ordering temperature, and can have the wrong sign where couplings compete.", "A coupling's neighbours are the number of such pairs that an atom of its first site has, on average.", "An element's sites are numbered as they come in the structure.", "The values leave out spin–orbit coupling.", "The remaining notes are on the crystal's structure and ground state.", "r²SCAN puts the magnetic metals Cr, Fe and Co too low in energy beside many of their compounds, so one that has been made can seem unstable, most of all where that element is among its competing phases.", "r²SCAN can give a metal moments that are too large, or that the real one lacks, and can choose the wrong order."], "caution": "Some of these results are doubtful; see the notes after them.", "structure": {"cell": {"a": 3.165, "c": 10.225}, "sites": [["Hf", "1a", 0, 0, 0], ["Hf", "2g", 0, 0, 0.302], ["Nb", "1d", 0.5, 0.5, 0.5], ["Fe", "2h", 0.5, 0.5, 0.1538]], "relaxed_in": "r²SCAN", "starting_structure": "a calculated one from the Alexandria database"}, "values": {"neel_temperature_K": 447, "mean_field_temperature_K": 549, "curie_weiss_temperature_K": 346, "model_keeps_the_order": true, "magnon_bandwidth_meV": 370, "fastest_magnon_speed_km_per_s": 49, "mean_spins_by_hirshfeld_partitioning_μB": {"Fe": 1.16}, "chief_couplings": [{"pair": "Fe–Fe", "distance_Å": 3.14, "neighbours": 1, "spins": "opposed", "J_meV": 12.1}, {"pair": "Fe–Fe", "distance_Å": 3.17, "neighbours": 4, "spins": "parallel", "J_meV": 20.7}, {"pair": "Fe–Fe", "distance_Å": 4.47, "neighbours": 4, "spins": "opposed", "J_meV": -4.2}, {"pair": "Fe–Fe", "distance_Å": 4.47, "neighbours": 4, "spins": "parallel", "J_meV": -0.9}, {"pair": "Fe–Fe", "distance_Å": 5.47, "neighbours": 4, "spins": "opposed", "J_meV": -3.7}, {"pair": "Fe–Fe", "distance_Å": 6.33, "neighbours": 4, "spins": "parallel", "J_meV": 6.6}, {"pair": "Fe–Fe", "distance_Å": 7.07, "neighbours": 1, "spins": "parallel", "J_meV": 5.7}, {"pair": "Fe–Fe", "distance_Å": 7.07, "neighbours": 12, "spins": "33% opposed", "J_meV": 0.1}]}, "ground_state": {"method": "r²SCAN", "program": "dft", "energy_above_hull_meV_per_atom": 85, "magnetic_order": "antiferromagnetic"}, "notes_on_the_results": {"notes": ["In this calculation it is a metal. The moment on Hf2 (0.26 μB) counts as induced, and not as a spin. Induced moments are by Hirshfeld's partitioning. The spins of Fe are given the atoms' own moments, by Hirshfeld's partitioning, since the DFT code's figure for the moment that turns with each is much smaller, or of the other sign. The magnons depend on that choice, and are rough.", "All of one atom's couplings add up to: Fe +142 meV. In such a sum each counts as positive where it favours this order. The model fades them out between 12 and 24 Å, and each sum is of the faded ones, though the chief couplings are given whole. In the model, parallel spins lie 26 meV per spin above this order, with the structure held.", "In the model this order is stable against every small turn, so no spiral, canting or other order lies lower.", "Moments this small change their size as they turn, which the model leaves out, so the temperatures may be wrong by a factor of two or more.", "The magnons are from linear spin-wave theory without anisotropy. The higher magnons would be broadened by the electrons' spin flips. The model holds these small moments at a fixed size, so its magnons may be far off.", "The response is on a k-mesh of 726 points, with a smearing of 0.1 eV.", "A metal's distant couplings converge slowly. In our test on 142 metals of up to 16 atoms, by the force theorem, a k-mesh 1.5 times as fine, with the couplings faded out by 36 Å, changed the mean-field temperature by a median 1%. It changed those stiffnesses and magnon speeds that we would give as values by a median 3%, and one in ten by over 14%, and it reversed the order's stability against small turns in 9 of the metals."]}, "run_times": {"this_property": ["r²SCAN single point (12 atoms, 72 k-points, spin-polarised, light settings): 20 s on 4 vCPUs (AMD EPYC).", "r²SCAN single point with exchange couplings (12 atoms, 726 k-points, spin-polarised): 22 min on 16 vCPUs (Intel Xeon).", "UppASD, classical Heisenberg Monte Carlo temperature scan with the model's ground state and spin waves (4 spins and 2,234 couplings per cell, supercells of some thousands of spins): 14 min on 4 vCPUs (AMD EPYC).", "Together these used 6.9 vCPU-hours."]}}